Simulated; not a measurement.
{"formula": "CrPuO3", "space_group": "Pnma", "property": "relaxed structure and formation energy", "method": {"name": "r²SCAN+U (U = 1 eV on Cr and 1 eV on Pu)", "program": "dft", "known_error": "On 18 oxides and halides of Np and Pu in our tests, each left out of the fit of its elements' energies, it missed measured formation enthalpies by 0.04 eV per atom on average, but, partly against estimated enthalpies, it put some halides 0.05 to 0.27 too low."}, "notes": ["A learned potential took the relaxation's first steps, and DFT finished it. No distortion of lower symmetry was looked for, except any that an order of spins or orbitals brings, so the crystal may be unstable against one.", "The values with spin–orbit coupling rest on a further run, with no atom moved and the spins started along c. All the others leave it out.", "The hull is built from a list of measured and predicted phases of these elements, in the same method. Most of those were relaxed by a learned potential and then loosely by DFT, which in a few left the potential's cell as it was.", "The energies of the metals with a U, and of O₂, F₂ and Cl₂, each have a shift that is fitted to measured formation enthalpies.", "The density takes Pu's mass number as 244.", "A label such as O1 counts that element's sites, in the structure's order.", "The formation energy is relative to Cr's fitted energy, Pu's fitted energy and O₂'s fitted energy.", "Our list of phases has no other structure of this formula, so none was compared.", "The relaxed crystal is itself among the listed phases, one from the Materials Project.", "The moments on plutonium are the spins alone, without the orbital moment, which opposes the spin and is usually as large or larger. The real moments on plutonium, and their order, may be quite different, or they may vanish. With five 5f electrons plutonium's real moment is about 1 μB at most, and with six it is zero, so a larger spin here doesn't mean a larger real moment.", "Plutonium has no stable isotope, so this crystal is radioactive.", "The formation energy isn't corrected for spin–orbit coupling.", "In our tests on oxides, the gap in r²SCAN with a U missed measured ones by 0.5 eV on average, and was about as often too wide as too narrow.", "With spin–orbit coupling a gap in r²SCAN+U is usually too narrow, so it needn't be nearer the real one than the gap without.", "r²SCAN+U can choose the wrong magnetic order, or give one to a crystal that really has none."], "caution": "Some of these results are doubtful; see the notes after them.", "structure": {"cell": {"a": 5.473, "b": 7.703, "c": 5.454}, "sites": [["Cr", "4a", 0, 0, 0], ["Pu", "4c", 0.0335, 0.25, 0.4963], ["O", "4c", 0.4852, 0.25, 0.572], ["O", "8d", 0.2035, 0.5358, 0.7034]], "relaxed_in": "r²SCAN+U (U = 1 eV on Cr and 1 eV on Pu)", "before_relaxation": {"source": "a calculated one from the Open Quantum Materials Database", "space_group": "Pnma", "cell": {"a": 5.529, "b": 7.735, "c": 5.463}, "sites": [["Cr", "4a", 0, 0, 0], ["Pu", "4c", 0.0391, 0.25, 0.4935], ["O", "4c", 0.4811, 0.25, 0.5796], ["O", "8d", 0.2047, 0.5402, 0.7041]]}}, "values": {"formation_energy_eV_per_atom": -3.015, "energy_above_hull_meV_per_atom": 0, "band_gap_eV": 1.44, "gap_is_direct": true, "least_direct_gap_eV": 1.44, "density_g_per_cm3": 9.94, "volume_Å3_per_atom": 11.5, "magnetic_order": "antiferromagnetic", "kind_of_order_is_decided_in_this_method": true, "net_moment_μB_per_formula_unit": 0.0, "band_gap_with_spin_orbit_eV": 1.22, "dimensions_of_bonding": 3, "is_polar": false, "nearest_neighbours_Å": {"Cr–O": 1.97, "Pu–O": 2.36}, "neighbours": {"Cr": "6 O (2 at 1.97, 2 at 1.98 and 2 at 1.99 Å) [CrO₆ octahedron]", "Pu": "10 O at 2.36 to 3.11 Å [2 more O at 3.28 Å]", "O1": "2 Cr at 1.97 Å (156° apart) and 4 Pu (2 at 2.37 to 2.51 and 2 at 3.03 to 3.11 Å)", "O2": "2 Cr at 1.98 and 1.99 Å (154° apart) and 3 Pu (1 at 2.36, 1 at 2.64 and 1 at 2.71 Å)"}, "shortest_distances_of_other_pairs_Å": {"Cr–Pu": 3.2, "Pu–Pu": 3.83, "Cr–Cr": 3.85}, "lowest_mixture_of_other_formulas": [{"formula": "PuO2", "space_group": "Fm-3m", "share_of_atoms": 0.6, "formation_energy_eV_per_atom": -3.613, "structure_is_from": "the Materials Project"}, {"formula": "Cr2O3", "space_group": "R-3c", "share_of_atoms": 0.333, "formation_energy_eV_per_atom": -2.375, "structure_is_from": "the Materials Project"}, {"formula": "Cr", "share_of_atoms": 0.067}], "energy_above_that_mixture_meV_per_atom": -55}, "measured": ["Measured: density 9.727 g/cm³ (perovskite, from unit-cell volume)."], "notes_on_the_results": {"notes": ["Through its 6 O, Cr shares faces with 4 Pu, edges with 4 Pu, and corners with 6 Cr (Cr–O–Cr 154 to 156°). Through its 10 O, Pu shares faces with 4 Cr and 2 Pu, edges with 4 Cr and 4 Pu, and corners with 8 Pu.", "The lowest calculated mixture of competing phases rests on the fitted energy of Cr, with which that metal's compounds are usually off by 0.1 eV for each of its atoms, and seldom by over 0.3. Alloys and other metal-rich compounds of Cr are left out in r²SCAN+U, and one of them might lower the mixture.", "In rougher runs, whose k-points may differ, another magnetic order lies only 0.6 meV per Cr or Pu atom above the one that is given, and has a gap in r²SCAN+U that is about 0.3 eV narrower.", "In its magnetic order, a distortion shifts atoms by up to 0.01 Å, which is averaged out in the structure that is given.", "Occupations of the d and f shells' natural orbitals, out of 1 for each spin, with U = 1 eV on Cr and 1 eV on Pu: Cr, majority 0.98 × 3, 0.30 × 2 and minority 0.24 × 2, 0.12, 0.11, 0.10; Pu, majority 0.99 × 4, 0.98, 0.08, 0.06 and minority 0.05, 0.04, 0.03, 0.02 × 3, 0.01. These 5f orbitals are found without spin–orbit coupling, which would mix them, so the real states are combinations of them.", "The electrons with a U may settle in several states, and this is the lowest that a search found in this cell.", "The band gap is direct, at Γ."]}, "run_times": {"relaxation_and_ground_state": ["r²SCAN+U single point, 9 runs (20 atoms, spin-polarised): from 32 s (24 k-points, light settings) to 2.1 min (72 k-points, light settings) on 4 vCPUs (AMD EPYC), summing to 12 min.", "r²SCAN+U single point, 39 runs (spin-polarised): from 22 s (20 atoms, 72 k-points, light settings) to 3.4 min (20 atoms, 180 k-points) on 16 vCPUs (AMD EPYC), summing to 34 min.", "r²SCAN+U search for the lowest filling of the orbitals, 2 runs (20 atoms, 18 k-points, spin-polarised, light settings): 31 s to 3.0 min each on 4 vCPUs (AMD EPYC).", "r²SCAN+U relaxation, 3 runs (20 atoms, spin-polarised, 7 steps): from 2.1 min (90 k-points) to 3.3 min (36 k-points) on 16 vCPUs (AMD EPYC), summing to 7.9 min.", "r²SCAN+U single point with band energies, 4 runs (20 atoms, spin-polarised): from 36 s (36 k-points, bands at 14 k-points) to 2.0 min (200 k-points, bands at 91 k-points) on 16 vCPUs (AMD EPYC), summing to 5.8 min.", "r²SCAN+U+SOC single point with band energies, 2 runs (20 atoms, 36 k-points): 3.7 min (bands at 14 k-points) and 8.3 min (with a search for the band edges over many further k-points) on 16 vCPUs (AMD EPYC).", "Together these used 17 vCPU-hours."]}}